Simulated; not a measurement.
{"formula": "Fr4CuSi2O7", "space_group": "P-1", "property": "band gap", "method": {"name": "HSE06, without phonons or spin–orbit coupling, but for the values that name the coupling", "program": "dft", "known_error": "In our tests on nine magnetic oxides of copper, HSE06's gap was always wider than the measured one, by 1.4 eV on average."}, "notes": ["Whether the gap is direct is judged in the zone of the magnetic cell, which is twice as large as the crystal's primitive cell and folds its bands.", "Excitations within a partly filled d shell can absorb light far below this gap.", "That is with the moments along c, and is only an estimate, since a magnet's band edges may be other states in the two methods.", "The remaining notes are on the crystal's structure and ground state.", "Nearly all the compounds of Fr from which the hull is built are copies of like elements' compounds, so a missing competing phase is likelier than usual.", "r²SCAN can choose the wrong magnetic order, or give one to a crystal that really has none."], "values": {"band_gap_eV": 3.71, "gap_type": "indirect", "least_direct_gap_eV": 3.76, "band_gap_with_spin_orbit_eV": 3.7, "sizes_of_the_largest_moments_within_atomic_spheres_μB": {"Cu": 0.68}}, "structure": {"cell": {"a": 6.621, "b": 7.708, "c": 7.524, "alpha": 105.98, "beta": 109.27, "gamma": 110.32}, "sites": [["Fr", "2i", 0.2818, 0.7659, 0.7289], ["Fr", "2i", 0.3927, 0.6209, 0.226], ["Cu", "1a", 0, 0, 0], ["Si", "2i", 0.0094, 0.1323, 0.7213], ["O", "1b", 0, 0, 0.5], ["O", "2i", 0.0395, 0.3506, 0.7326], ["O", "2i", 0.2247, 0.0075, 0.2558], ["O", "2i", 0.2336, 0.1508, 0.9205]], "relaxed_in": "r²SCAN", "starting_structure": "a guess, made by putting other elements into another crystal's structure, with its cell estimated from like compounds, by learned potentials and a fit to DFT's volumes"}, "ground_state": {"method": "r²SCAN", "program": "dft", "energy_above_hull_meV_per_atom": 0, "band_gap_eV": 1.64, "band_gap_with_spin_orbit_eV": 1.64, "magnetic_order": "antiferromagnetic"}, "notes_on_the_results": {"notes": ["The gap with spin–orbit coupling is HSE06's, less the 0.01 eV that the coupling takes from the gap in r²SCAN on this structure."]}, "run_times": {"this_property": ["HSE06 single point with band energies (28 atoms, 8 k-points, bands at 3 k-points, spin-polarised): 56 s on 32 vCPUs (Intel Xeon)."]}}